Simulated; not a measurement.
{"formula": "BaGe", "space_group": "Cmcm", "property": "phonon spectrum", "method": {"name": "harmonic phonons by finite displacements in r²SCAN", "program": "The DFT code for the forces and phonopy 4.13 for the interpolation, with our own scripts for the force constants and sums", "known_error": "In our tests on crystals that r²SCAN makes metals without moments, the entropy at 298 K was typically 2% from the measured one and at worst 13% too low (13 crystals), the highest optical frequency at Γ, without any longitudinal shift, typically 4% and at worst 14% (14), and the zone's boundary wasn't tested."}, "notes": ["The force constants are from frozen waves at 12 distinct wavevectors, on a superlattice that is at least 13 Å across.", "The electrons are smeared by 0.15 eV, which weakens any anomaly that comes from the Fermi surface.", "The sums over the modes are given whether or not the crystal survives to each temperature, and leave out anharmonicity, thermal expansion and the electrons' part.", "The k-points can move a metal's low modes far: in our tests a denser mesh raised one by half in one metal, and made a large imaginary one real in another.", "An instability that the Fermi surface causes between the calculated wavevectors could be missed, as could a weak one to a uniform strain.", "The Debye temperature is that of a Debye spectrum with the same mean frequency, and can lie far from the usual one, which rests on the sound waves.", "The dispersion's lines are in the reciprocal axes of the conventional cell, and run from Γ up to the wave that doubles the primitive cell. A point with * is interpolated, which is least sure for the lowest branches, and can make a real mode imaginary.", "Wavevectors q are in the reciprocal axes of the conventional cell. After ≡ comes the shortest equivalent one."], "values": {"has_imaginary_modes": false, "highest_frequency_cm-1": 187, "optical_frequencies_at_gamma_cm-1": [73, 80, 91, 101, 104, 108, 116, 174, 187], "frequencies_at_zone_boundary_cm-1": {"q = (1, 0, 0) ≡ (0, 1, 0)": [29, 36, 60, 64, 72, 85, 100, 107, 109, 121, 174, 185], "q = (1/2, 1/2, 0)": [52, 66, 71, 71, 72, 91, 98, 105, 108, 128, 174, 185], "q = (1, 0, 1/2) ≡ (0, 1, 1/2)": [64, 64, 76, 76, 87, 87, 104, 104, 119, 119, 164, 164], "q = (1/2, 1/2, 1/2)": [69, 69, 73, 73, 91, 91, 105, 105, 117, 117, 163, 163], "q = (0, 0, 1/2)": [70, 70, 75, 75, 88, 88, 105, 105, 112, 112, 163, 163]}, "dispersion_cm-1": {"(ζ, 0, 0)": {"ζ = 0": [0, 0, 0, 73, 80, 91, 101, 104, 108, 116, 174, 187], "ζ = 1/4*": [31, 43, 58, 73, 73, 84, 100, 100, 112, 125, 174, 186], "ζ = 1/2": [53, 68, 71, 72, 73, 91, 95, 105, 108, 128, 174, 185], "ζ = 3/4*": [48, 51, 59, 68, 85, 94, 98, 103, 107, 122, 173, 185], "ζ = 1": [29, 36, 60, 64, 72, 85, 100, 107, 109, 121, 174, 185]}, "(0, ζ, 0)": {"ζ = 0": [0, 0, 0, 73, 80, 91, 101, 104, 108, 116, 174, 187], "ζ = 1/4*": [10, 12, 21, 72, 79, 91, 103, 105, 106, 117, 174, 187], "ζ = 1/2": [19, 24, 40, 69, 77, 89, 102, 107, 107, 119, 174, 186], "ζ = 3/4*": [26, 33, 55, 66, 74, 86, 100, 108, 109, 121, 174, 185], "ζ = 1": [29, 36, 60, 64, 72, 85, 100, 107, 109, 121, 174, 185]}, "(0, 0, ζ)": {"ζ = 0": [0, 0, 0, 73, 80, 91, 101, 104, 108, 116, 174, 187], "ζ = 1/8*": [18, 23, 34, 75, 81, 87, 103, 107, 107, 116, 172, 183], "ζ = 1/4*": [39, 44, 64, 78, 80, 84, 103, 107, 111, 115, 169, 173], "ζ = 3/8*": [58, 61, 74, 82, 84, 86, 100, 111, 111, 112, 164, 166], "ζ = 1/2": [70, 70, 75, 75, 88, 88, 105, 105, 112, 112, 163, 163]}}, "density_of_states": {"bin_width_cm-1": 10, "percent_of_modes": [0, 0, 1, 2, 3, 5, 11, 14, 12, 3, 18, 10, 4, 0, 0, 0, 8, 6, 2]}, "mean_frequency_cm-1": 100, "mean_frequency_by_element_cm-1": {"Ba": 79, "Ge": 121}, "debye_temperature_of_the_mean_frequency_K": 192, "widest_gap_cm-1": 33, "branch_groups": [{"branches": 10, "range_cm-1": [0, 129], "kinetic_energy_percent": {"Ba": 59, "Ge": 41}}, {"branches": 2, "range_cm-1": [162, 187], "kinetic_energy_percent": {"Ge": 97}}], "zero_point_energy_meV_per_atom": 18.6, "vibrational_free_energy_meV_per_atom": {"50 K": 17, "100 K": 10, "200 K": -20, "298 K": -61, "600 K": -233, "1000 K": -520}, "vibrational_entropy_J_per_K_mol_atoms": {"50 K": 7.9, "100 K": 20.0, "200 K": 35.6, "298 K": 45.3, "600 K": 62.5, "1000 K": 75.2}, "isochoric_heat_capacity_J_per_K_mol_atoms": {"50 K": 13.5, "100 K": 20.8, "200 K": 23.8, "298 K": 24.4, "600 K": 24.8, "1000 K": 24.9}, "isochoric_specific_heat_at_298_K_J_per_g_K": 0.232, "mean_on_site_force_constant_N_per_m": {"Ba": 54, "Ge": 70}, "rms_displacement_along_one_axis_at_298_K_Å": {"Ba": 0.11, "Ge": 0.109}, "rms_displacement_along_one_axis_at_0_K_Å": {"Ba": 0.041, "Ge": 0.047}, "rms_displacement_by_axis_at_298_K_Å": {"Ba": {"a": 0.107, "b": 0.114, "c": 0.108}, "Ge": {"a": 0.113, "b": 0.112, "c": 0.103}}}, "structure": {"cell": {"a": 5.08, "b": 12.061, "c": 4.322}, "sites": [["Ba", "4c", 0, 0.1365, 0.25], ["Ge", "4c", 0, 0.4361, 0.25]], "relaxed_in": "r²SCAN", "starting_structure": "a measured one from the Crystallography Open Database"}, "ground_state": {"method": "r²SCAN", "program": "dft", "energy_above_hull_meV_per_atom": 0, "magnetic_order": "none"}, "notes_on_the_results": {"notes": ["The zone's boundary is listed only where a wave doubles the cell. The softest mode there has 60% of its kinetic energy on Ba and 40% on Ge, and moves the atoms mostly along c. Ge moves furthest."]}, "run_times": {"this_property": ["r²SCAN single point (4 atoms, 1,536 k-points): 24 s on 4 vCPUs (AMD EPYC).", "r²SCAN single point, 42 runs: from 27 s (4 atoms, 1,536 k-points) to 3.2 min (16 atoms, 384 k-points) on 16 vCPUs, summing to 47 min.", "phonopy, phonon spectrum and thermal properties from given force constants (4 atoms): 1 s on 4 vCPUs (AMD EPYC).", "phonopy, phonon density of states from given force constants (4 atoms): 2 s on 4 vCPUs (AMD EPYC).", "phonopy, phonon dispersion from given force constants (4 atoms): 2 s on 4 vCPUs (AMD EPYC).", "Together these used 13 vCPU-hours."]}}